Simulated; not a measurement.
{"formula": "LaAsOSe2", "space_group": "P4/nmm", "property": "electric field gradients and quadrupole couplings", "method": {"name": "r²SCAN+rVV10", "program": "dft", "known_error": "In our tests on 74 crystals, 83 quadrupole couplings of various elements lay typically 10% from the measured ones, and within 25% four times in five, though small ones can be far off."}, "notes": ["The gradients are for atoms at rest. Vzz is the tensor's principal value of largest size. A coupling is the size of eQVzz/h, for the isotope's tabulated quadrupole moment Q (Stone, IAEA, INDC(NDS)-0833, 2021). A site's number counts its element's sites in the structure's order."], "caution": "The crystal's structure or ground state is in some doubt; see the notes after the results.", "values": {"sites": {"La": {"Vzz_1e21_V_per_m2": 6.88, "asymmetry": 0.0, "isotope": "139La", "quadrupole_coupling_size_MHz": 34.3, "highest_NQR_line_MHz": 7.35}, "As": {"Vzz_1e21_V_per_m2": -9.97, "asymmetry": 0.0, "Vzz_axis": "along c (towards a neighbouring Se)", "isotope": "75As", "quadrupole_coupling_size_MHz": 75.0, "highest_NQR_line_MHz": 37.5}, "O": {"Vzz_1e21_V_per_m2": 1.46, "asymmetry": 0.0, "isotope": "17O", "quadrupole_coupling_size_MHz": 0.905, "highest_NQR_line_MHz": 0.272}, "Se1": {"Vzz_1e21_V_per_m2": -41.0, "asymmetry": 0.0}, "Se2": {"Vzz_1e21_V_per_m2": 32.4, "asymmetry": 0.0}}}, "structure": {"origin_choice": 2, "cell": {"a": 3.962, "c": 14.083}, "sites": [["La", "2c", 0.25, 0.25, 0.0909], ["As", "2c", 0.25, 0.25, 0.6302], ["O", "2a", 0.75, 0.25, 0], ["Se", "2c", 0.25, 0.25, 0.3956], ["Se", "2c", 0.25, 0.25, 0.797]], "relaxed_in": "r²SCAN+rVV10", "starting_structure": "a calculated one from the Alexandria database"}, "ground_state": {"method": "r²SCAN+rVV10", "program": "dft", "energy_above_hull_meV_per_atom": 62, "magnetic_order": "none"}, "notes_on_the_results": {"notes": ["By Löwdin's projections, As's p orbital along the axis of Vzz holds 0.93 electrons, and the two across it 0.90 each on average. These counts move charge from anions to cations, so they compare only between sites with like neighbours, and to about 0.03 electron. In our tests an imbalance of under 0.2 electron followed the gradient poorly.", "The remaining notes are on the crystal's structure and ground state.", "In r²SCAN+rVV10, a gap as narrow as this crystal's is often half the real one, or less."]}, "run_times": {"this_property": ["r²SCAN+rVV10 single point with electric field gradients (10 atoms, 196 k-points): 15 s on 4 vCPUs (AMD EPYC).", "r²SCAN+rVV10 single point (10 atoms, 196 k-points): 20 s on 4 vCPUs (AMD EPYC).", "Together these used 2.3 vCPU-minutes."]}}